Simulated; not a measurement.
{"series": "The ions of MnH(CO)ₙ, in the gas", "what_changes": "the number of CO ligands, n", "about": "These values are gathered from the members' own records, and the series may have further members that aren't given here. A pair of members is compared in the methods that have both. The methods disagree on it if two put it in opposite orders, each by more than any stated margin, and it's otherwise too close to tell if one is within that margin. Signs are counted likewise. A percentage is null where the mean size is within the margin. Agreement between methods doesn't show that they're right.", "quantities": [{"quantity": "the vertical ionisation energy, in eV", "methods_and_checks": ["Single points in PySCF, in a triple-zeta basis with diffuse functions (quadruple zeta for CCSD(T)), on ωB97X-D3(BJ) structures, with a shared spin–orbit shift and, unless the value is vertical, zero-point energy. A member may never have been made. The check that follows covers only the members that are marked as within it. On 24 measured vertical ionisation energies of transition metals' compounds (d⁰ and d¹⁰ halides and oxides, metallocenes and two carbonyls), ωB97M-V is off by a mean of 0.22 eV (2.3%), which passes the limit of 5% that was set beforehand, as do its trends."], "members": [{"member": "MnH", "note": "The methods disagree on the spin of MnH: the quintet is lower in ωB97M-V, by up to 0.09 eV. The relaxed MnH is taken as the septet in every method.", "ωB97M-V": 7.06, "PBE0-D3(BJ)": 7.1, "r²SCAN-D4": 7.17, "B2GP-PLYP-D3(BJ)": 7.06, "CCSD(T)": 7.12}, {"member": "MnH(CO)", "note": "In the reference determinant of CCSD(T), MnH(CO) is a mixture of spins (⟨S²⟩ is 6.69, against 6.00 for a pure quintet), which makes CCSD(T) and B2GP-PLYP-D3(BJ) less sure.", "ωB97M-V": 7.35, "PBE0-D3(BJ)": 7.46, "r²SCAN-D4": 7.63, "B2GP-PLYP-D3(BJ)": 6.98, "CCSD(T)": 7.05}, {"member": "MnH(CO)2", "note": "The methods disagree on the spin of MnH(CO)2: the triplet is lower in r²SCAN-D4 and B2GP-PLYP-D3(BJ), by up to 0.12 eV. The relaxed MnH(CO)2 is taken as the quintet in every method. In the reference determinant of B2GP-PLYP-D3(BJ), MnH(CO)2 is a mixture of spins (⟨S²⟩ is 6.59, against 6.00 for a pure quintet), which makes B2GP-PLYP-D3(BJ) less sure.", "ωB97M-V": 7.19, "PBE0-D3(BJ)": 7.34, "r²SCAN-D4": 7.5, "B2GP-PLYP-D3(BJ)": 6.89, "CCSD(T)": 6.9}, {"member": "MnH(CO)3", "note": "The methods disagree on the spin of MnH(CO)3: the singlet is lower in B2GP-PLYP-D3(BJ), by up to 0.39 eV. The relaxed MnH(CO)3 is taken as the triplet in every method. In the reference determinant of CCSD(T), MnH(CO)3 is a mixture of spins (⟨S²⟩ is 2.23, against 2.00 for a pure triplet), which makes CCSD(T) and B2GP-PLYP-D3(BJ) less sure.", "ωB97M-V": 7.4, "PBE0-D3(BJ)": 7.61, "r²SCAN-D4": 7.99, "B2GP-PLYP-D3(BJ)": 7.55, "CCSD(T)": 7.48}, {"member": "MnH(CO)4", "ωB97M-V": 8.56, "PBE0-D3(BJ)": 8.72, "r²SCAN-D4": 8.98, "B2GP-PLYP-D3(BJ)": 9.52, "CCSD(T)": 8.85}, {"member": "MnH(CO)5", "note": "The double hybrid lies 0.65 eV outside the other functionals' range for this value. Either side may be wrong, as where one determinant describes a species badly.", "ωB97M-V": 8.67, "PBE0-D3(BJ)": 8.87, "r²SCAN-D4": 9.12, "B2GP-PLYP-D3(BJ)": 9.77}], "agreement": {"margin": 0.05, "all methods": {"on_each_member's_sign": {"agree": 6, "disagree": 0}, "on_each_pair's_order": {"agree": 12, "disagree": 2, "too_close_to_tell": 1}}, "PBE0-D3(BJ) against ωB97M-V": {"on_each_member's_sign": {"agree": 6, "disagree": 0}, "on_each_pair's_order": {"agree": 14, "disagree": 0, "too_close_to_tell": 1}, "mean_difference": 0.145, "mean_absolute_difference_as_percent_of_the_mean_size": 1.9, "mean_absolute_difference_in_changes_between_members_as_percent_of_their_mean_size": 9.3}, "r²SCAN-D4 against ωB97M-V": {"on_each_member's_sign": {"agree": 6, "disagree": 0}, "on_each_pair's_order": {"agree": 14, "disagree": 0, "too_close_to_tell": 1}, "mean_difference": 0.36, "mean_absolute_difference_as_percent_of_the_mean_size": 4.7, "mean_absolute_difference_in_changes_between_members_as_percent_of_their_mean_size": 24.7}, "B2GP-PLYP-D3(BJ) against ωB97M-V": {"on_each_member's_sign": {"agree": 6, "disagree": 0}, "on_each_pair's_order": {"agree": 12, "disagree": 2, "too_close_to_tell": 1}, "mean_difference": 0.257, "mean_absolute_difference_as_percent_of_the_mean_size": 6.2, "mean_absolute_difference_in_changes_between_members_as_percent_of_their_mean_size": 92.4}, "CCSD(T) against ωB97M-V": {"on_each_member's_sign": {"agree": 5, "disagree": 0}, "on_each_pair's_order": {"agree": 7, "disagree": 2, "too_close_to_tell": 1}, "mean_difference": -0.032, "mean_absolute_difference_as_percent_of_the_mean_size": 2.7, "mean_absolute_difference_in_changes_between_members_as_percent_of_their_mean_size": 48.3}}}, {"quantity": "the adiabatic ionisation energy, in eV", "methods_and_checks": ["Single points in PySCF, in a triple-zeta basis with diffuse functions (quadruple zeta for CCSD(T)), on ωB97X-D3(BJ) structures, with a shared spin–orbit shift and, unless the value is vertical, zero-point energy. A member may never have been made. Each ion has the lowest form that any start reached. Other isomers weren't searched for, and may lie lower. The check that follows covers only the members that are marked as within it. On 23 measured adiabatic ionisation energies of transition metals' compounds (small oxides, carbonyls, Cp compounds and three monofluorides), ωB97M-V is off by a mean of 0.22 eV (2.9%), which passes the limit of 5% that was set beforehand, as do its trends."], "members": [{"member": "MnH", "note": "The methods disagree on the spin of MnH: the quintet is lower in ωB97M-V, by up to 0.09 eV. The relaxed MnH is taken as the septet in every method.", "ωB97M-V": 6.97, "PBE0-D3(BJ)": 7.03, "r²SCAN-D4": 7.08, "B2GP-PLYP-D3(BJ)": 6.99, "CCSD(T)": 7.05}, {"member": "MnH(CO)", "note": "In the reference determinant of CCSD(T), MnH(CO) is a mixture of spins (⟨S²⟩ is 6.69, against 6.00 for a pure quintet), which makes CCSD(T) and B2GP-PLYP-D3(BJ) less sure.", "ωB97M-V": 6.73, "PBE0-D3(BJ)": 6.89, "r²SCAN-D4": 7.15, "B2GP-PLYP-D3(BJ)": 6.4, "CCSD(T)": 6.52}, {"member": "MnH(CO)2", "note": "The methods disagree on the spin of MnH(CO)2: the triplet is lower in r²SCAN-D4 and B2GP-PLYP-D3(BJ), by up to 0.12 eV. The relaxed MnH(CO)2 is taken as the quintet in every method. In the reference determinant of B2GP-PLYP-D3(BJ), MnH(CO)2 is a mixture of spins (⟨S²⟩ is 6.59, against 6.00 for a pure quintet), which makes B2GP-PLYP-D3(BJ) less sure.", "ωB97M-V": 6.63, "PBE0-D3(BJ)": 6.89, "r²SCAN-D4": 7.23, "B2GP-PLYP-D3(BJ)": 6.35, "CCSD(T)": 6.45}, {"member": "MnH(CO)3", "note": "The methods disagree on the spin of MnH(CO)3: the singlet is lower in B2GP-PLYP-D3(BJ), by up to 0.39 eV. The relaxed MnH(CO)3 is taken as the triplet in every method. The methods disagree on the spin of MnH(CO)3⁺: the quartet is lower in PBE0-D3(BJ) and r²SCAN-D4, by up to 0.36 eV. The relaxed MnH(CO)3⁺ is taken as the sextet in every method. Its own record has more doubts.", "ωB97M-V": 6.72, "PBE0-D3(BJ)": 7.27, "B2GP-PLYP-D3(BJ)": 7.03, "CCSD(T)": 6.83}, {"member": "MnH(CO)4", "note": "The methods disagree on the spin of MnH(CO)4⁺: the doublet is lower in r²SCAN-D4, by up to 0.24 eV. The relaxed MnH(CO)4⁺ is taken as the quartet in every method. ωB97M-V is 0.65 eV from CCSD(T) for this value, so the main value is unsure. Its own record has more doubts.", "ωB97M-V": 7.67, "PBE0-D3(BJ)": 8.06, "r²SCAN-D4": 8.84, "B2GP-PLYP-D3(BJ)": 9.09, "CCSD(T)": 8.32}, {"member": "MnH(CO)5", "note": "ωB97M-V lies 0.37 eV outside the other functionals' range for this value, so the main value is unsure. In smaller compounds of transition metals where it did so, CCSD(T) usually lay towards the others. The double hybrid lies 0.74 eV outside the other functionals' range for this value. Either side may be wrong, as where one determinant describes a species badly.", "ωB97M-V": 8.15, "PBE0-D3(BJ)": 8.52, "r²SCAN-D4": 8.87, "B2GP-PLYP-D3(BJ)": 9.61}]}, {"quantity": "the adiabatic electron affinity, in eV", "methods_and_checks": ["Single points in PySCF, in a triple-zeta basis with diffuse functions (quadruple zeta for CCSD(T)), on ωB97X-D3(BJ) structures, with a shared spin–orbit shift and, unless the value is vertical, zero-point energy. A member may never have been made. Each ion has the lowest form that any start reached. Other isomers weren't searched for, and may lie lower. The check that follows covers only the members that are marked as within it. On 36 measured adiabatic electron affinities of transition metals' compounds (mostly oxides and carbonyls, with only two halides), ωB97M-V is off by a mean of 0.20 eV (9.8%), which passes the limit of 12% that was set beforehand, as do its trends."], "members": [{"member": "MnH", "note": "It's within the check. The methods disagree on the spin of MnH: the quintet is lower in ωB97M-V, by up to 0.09 eV. The relaxed MnH is taken as the septet in every method.", "ωB97M-V": 0.93, "PBE0-D3(BJ)": 0.69, "r²SCAN-D4": 0.72, "B2GP-PLYP-D3(BJ)": 0.7, "CCSD(T)": 0.81}, {"member": "MnH(CO)", "note": "In r²SCAN-D4 the vertical affinity is above the adiabatic one, by up to 0.12 eV in electronic energy, which a method's own lowest structures and states couldn't give. These are single points on ωB97X-D3(BJ)'s, so at least one of the two values is poor there. In the reference determinant of CCSD(T), MnH(CO) is a mixture of spins (⟨S²⟩ is 6.69, against 6.00 for a pure quintet), which makes CCSD(T) and B2GP-PLYP-D3(BJ) less sure. Its own record has more doubts.", "ωB97M-V": 0.76, "PBE0-D3(BJ)": 0.59, "r²SCAN-D4": 0.65, "B2GP-PLYP-D3(BJ)": 0.56, "CCSD(T)": 0.7}, {"member": "MnH(CO)2", "note": "The methods disagree on the spin of MnH(CO)2: the triplet is lower in r²SCAN-D4 and B2GP-PLYP-D3(BJ), by up to 0.12 eV. The relaxed MnH(CO)2 is taken as the quintet in every method. In the reference determinant of B2GP-PLYP-D3(BJ), MnH(CO)2 is a mixture of spins (⟨S²⟩ is 6.59, against 6.00 for a pure quintet), which makes B2GP-PLYP-D3(BJ) less sure. Its own record has more doubts.", "ωB97M-V": 1.24, "PBE0-D3(BJ)": 1.44, "r²SCAN-D4": 1.75, "B2GP-PLYP-D3(BJ)": 1.21, "CCSD(T)": 1.4}, {"member": "MnH(CO)3", "note": "The methods disagree on the spin of MnH(CO)3: the singlet is lower in B2GP-PLYP-D3(BJ), by up to 0.39 eV. The relaxed MnH(CO)3 is taken as the triplet in every method. In the reference determinant of CCSD(T), MnH(CO)3 is a mixture of spins (⟨S²⟩ is 2.23, against 2.00 for a pure triplet), which makes CCSD(T) and B2GP-PLYP-D3(BJ) less sure. Its own record has more doubts.", "ωB97M-V": 1.46, "PBE0-D3(BJ)": 1.68, "r²SCAN-D4": 2.0, "B2GP-PLYP-D3(BJ)": 1.29, "CCSD(T)": 1.7}, {"member": "MnH(CO)4", "note": "ωB97M-V is 0.38 eV from CCSD(T) for this value, so the main value is unsure.", "ωB97M-V": 1.95, "PBE0-D3(BJ)": 2.3, "r²SCAN-D4": 2.56, "B2GP-PLYP-D3(BJ)": 2.88, "CCSD(T)": 2.34}, {"member": "MnH(CO)5", "ωB97M-V": 0.24, "PBE0-D3(BJ)": 0.53, "r²SCAN-D4": 0.72, "B2GP-PLYP-D3(BJ)": 0.63}], "agreement": {"margin": 0.05, "all methods": {"on_each_member's_sign": {"agree": 6, "disagree": 0}, "on_each_pair's_order": {"agree": 13, "disagree": 1, "too_close_to_tell": 1}}, "PBE0-D3(BJ) against ωB97M-V": {"on_each_member's_sign": {"agree": 6, "disagree": 0}, "on_each_pair's_order": {"agree": 15, "disagree": 0}, "mean_difference": 0.108, "mean_absolute_difference_as_percent_of_the_mean_size": 22.3, "mean_absolute_difference_in_changes_between_members_as_percent_of_their_mean_size": 39.7}, "r²SCAN-D4 against ωB97M-V": {"on_each_member's_sign": {"agree": 6, "disagree": 0}, "on_each_pair's_order": {"agree": 13, "disagree": 1, "too_close_to_tell": 1}, "mean_difference": 0.303, "mean_absolute_difference_as_percent_of_the_mean_size": 37.4, "mean_absolute_difference_in_changes_between_members_as_percent_of_their_mean_size": 55.5}, "B2GP-PLYP-D3(BJ) against ωB97M-V": {"on_each_member's_sign": {"agree": 6, "disagree": 0}, "on_each_pair's_order": {"agree": 14, "disagree": 1}, "mean_difference": 0.115, "mean_absolute_difference_as_percent_of_the_mean_size": 29.6, "mean_absolute_difference_in_changes_between_members_as_percent_of_their_mean_size": 70.3}, "CCSD(T) against ωB97M-V": {"on_each_member's_sign": {"agree": 5, "disagree": 0}, "on_each_pair's_order": {"agree": 10, "disagree": 0}, "mean_difference": 0.122, "mean_absolute_difference_as_percent_of_the_mean_size": 15.3, "mean_absolute_difference_in_changes_between_members_as_percent_of_their_mean_size": 45.4}}}, {"quantity": "the peak of the total cross section for ionisation by electrons, in Å²", "methods_and_checks": ["The binary-encounter-Bethe (BEB) model, on PySCF's Hartree–Fock orbitals with its threshold moved to DFT's ionisation energy, or on G₀W₀'s levels from ωB97X-D3(BJ). Both have core potentials beyond Ne. On 1 measured peak cross section of a transition metal's compound, BEB on Hartree–Fock's levels is off by 0.30 Å² (2.0%), but that is too few to judge."], "members": [{"member": "MnH", "note": "The methods disagree on the spin of MnH: the quintet is lower in ωB97M-V, by up to 0.09 eV. The relaxed MnH is taken as the septet in every method.", "BEB on Hartree–Fock's levels": 4.75, "BEB on G₀W₀'s levels": 4.89}, {"member": "MnH(CO)", "note": "In the reference determinant of CCSD(T), MnH(CO) is a mixture of spins (⟨S²⟩ is 6.69, against 6.00 for a pure quintet), which makes CCSD(T) and B2GP-PLYP-D3(BJ) less sure.", "BEB on Hartree–Fock's levels": 6.58, "BEB on G₀W₀'s levels": 7.67}, {"member": "MnH(CO)2", "note": "The methods disagree on the spin of MnH(CO)2: the triplet is lower in r²SCAN-D4 and B2GP-PLYP-D3(BJ), by up to 0.12 eV. The relaxed MnH(CO)2 is taken as the quintet in every method. In the reference determinant of B2GP-PLYP-D3(BJ), MnH(CO)2 is a mixture of spins (⟨S²⟩ is 6.59, against 6.00 for a pure quintet), which makes B2GP-PLYP-D3(BJ) less sure.", "BEB on Hartree–Fock's levels": 8.7, "BEB on G₀W₀'s levels": 10.6}, {"member": "MnH(CO)3", "note": "The methods disagree on the spin of MnH(CO)3: the singlet is lower in B2GP-PLYP-D3(BJ), by up to 0.39 eV. The relaxed MnH(CO)3 is taken as the triplet in every method. In the reference determinant of CCSD(T), MnH(CO)3 is a mixture of spins (⟨S²⟩ is 2.23, against 2.00 for a pure triplet), which makes CCSD(T) and B2GP-PLYP-D3(BJ) less sure.", "BEB on Hartree–Fock's levels": 11.4, "BEB on G₀W₀'s levels": 13.8}, {"member": "MnH(CO)4", "BEB on Hartree–Fock's levels": 13.7, "BEB on G₀W₀'s levels": 16.4}, {"member": "MnH(CO)5", "BEB on Hartree–Fock's levels": 16.6, "BEB on G₀W₀'s levels": 19.0}], "agreement": {"BEB on G₀W₀'s levels against BEB on Hartree–Fock's levels": {"on_each_member's_sign": {"agree": 6, "disagree": 0}, "on_each_pair's_order": {"agree": 15, "disagree": 0}, "mean_difference": 1.77, "mean_absolute_difference_as_percent_of_the_mean_size": 17.2, "mean_absolute_difference_in_changes_between_members_as_percent_of_their_mean_size": 20.7}}}, {"quantity": "the mean static electronic polarisability, in Å³", "methods_and_checks": ["ωB97M-V without its VV10 term, in PySCF, with all electrons in x2c-TZVPPall and diffuse functions. The polarisability is the electronic part alone, from the dipole in small static fields. The check that follows covers only the members that are marked as within it. On 16 measured polarisabilities (of hydrides, halides, three metallocenes and OsO4), ωB97M-V is off by a mean of 0.31 Å³ (3.6%), which passes the limit of 6% that was set beforehand, as do its trends."], "members": [{"member": "MnH", "note": "The methods disagree on the spin of MnH: the quintet is lower in ωB97M-V, by up to 0.09 eV. The relaxed MnH is taken as the septet in every method.", "ωB97M-V": 8.61}, {"member": "MnH(CO)", "note": "It has no value, since the dipole didn't change linearly with the field. In the reference determinant of CCSD(T), MnH(CO) is a mixture of spins (⟨S²⟩ is 6.69, against 6.00 for a pure quintet), which makes CCSD(T) and B2GP-PLYP-D3(BJ) less sure."}, {"member": "MnH(CO)2", "note": "The methods disagree on the spin of MnH(CO)2: the triplet is lower in r²SCAN-D4 and B2GP-PLYP-D3(BJ), by up to 0.12 eV. The relaxed MnH(CO)2 is taken as the quintet in every method. In the reference determinant of B2GP-PLYP-D3(BJ), MnH(CO)2 is a mixture of spins (⟨S²⟩ is 6.59, against 6.00 for a pure quintet), which makes B2GP-PLYP-D3(BJ) less sure.", "ωB97M-V": 11.9}, {"member": "MnH(CO)3", "note": "The methods disagree on the spin of MnH(CO)3: the singlet is lower in B2GP-PLYP-D3(BJ), by up to 0.39 eV. The relaxed MnH(CO)3 is taken as the triplet in every method. In the reference determinant of CCSD(T), MnH(CO)3 is a mixture of spins (⟨S²⟩ is 2.23, against 2.00 for a pure triplet), which makes CCSD(T) and B2GP-PLYP-D3(BJ) less sure.", "ωB97M-V": 12.5}, {"member": "MnH(CO)4", "ωB97M-V": 13.5}, {"member": "MnH(CO)5", "ωB97M-V": 15.2}]}]}